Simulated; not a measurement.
{"formula": "WMnPd14", "space_group": "P4/mmm", "property": "relaxed structure and formation energy", "method": {"name": "r²SCAN", "program": "dft", "known_error": "On magnetic metals in our tests, it missed measured formation enthalpies by 0.08 eV per atom and volumes by 2% on average. Its competing phases and elements may have used any of our builds. Put on one zero, their energies agreed within 0.13 meV per atom in nine of ten, but about one magnetic run in fifty ended in another state."}, "notes": ["A learned potential took the relaxation's first steps, and DFT finished it. No distortion of lower symmetry was looked for, except any that an order of spins or orbitals brings, so the crystal may be unstable against one.", "The values with spin–orbit coupling rest on a further run, with no atom moved and the spins started along c. All the others leave it out.", "The hull is built from a list of measured and predicted phases of these elements, in the same method. Most of those were relaxed by a learned potential and then loosely by DFT, which in a few left the potential's cell as it was.", "In our tests the cohesive energies of 22 transition metals missed by 0.4 eV per atom on average, and a compound carries its elements' errors in proportion.", "The states at the Fermi level are averaged over about 0.1 eV.", "A label such as Pd1 counts that element's sites, in the structure's order.", "The formation energy is relative to bcc W, antiferromagnetic δ-Mn (lower in r²SCAN than its usual form) and fcc Pd (ferromagnetic in r²SCAN, unlike the real metal; the moments lower that metal by about 10 meV per Pd atom).", "Our list of phases has no other structure of this formula, so none was compared.", "r²SCAN can give a metal moments that are too large, or that the real one lacks, and can choose the wrong order."], "structure": {"cell": {"a": 5.545, "c": 7.744}, "sites": [["W", "1a", 0, 0, 0], ["Mn", "1c", 0.5, 0.5, 0], ["Pd", "1b", 0, 0, 0.5], ["Pd", "1d", 0.5, 0.5, 0.5], ["Pd", "2e", 0, 0.5, 0.5], ["Pd", "2f", 0, 0.5, 0], ["Pd", "8r", 0.2476, 0.2476, 0.2418]], "relaxed_in": "r²SCAN", "before_relaxation": {"source": "a calculated one from the Alexandria database", "space_group": "P4/mmm", "cell": {"a": 5.601, "c": 7.782}, "sites": [["W", "1a", 0, 0, 0], ["Mn", "1c", 0.5, 0.5, 0], ["Pd", "1b", 0, 0, 0.5], ["Pd", "1d", 0.5, 0.5, 0.5], ["Pd", "2e", 0, 0.5, 0.5], ["Pd", "2f", 0, 0.5, 0], ["Pd", "8r", 0.2481, 0.2481, 0.2417]]}}, "values": {"formation_energy_eV_per_atom": -0.135, "energy_above_hull_meV_per_atom": 24, "cohesive_energy_eV_per_atom": 4.42, "band_gap_eV": 0.0, "states_at_fermi_level_per_eV_per_atom": 0.85, "unenhanced_sommerfeld_coefficient_mJ_per_K2_per_mol_of_atoms": 2.01, "density_g_per_cm3": 12.05, "volume_Å3_per_atom": 14.88, "magnetic_order": "ferromagnetic", "kind_of_order_is_decided_in_this_method": true, "net_moment_μB_per_formula_unit": 4.63, "formation_energy_with_spin_orbit_eV_per_atom": -0.133, "band_gap_with_spin_orbit_eV": 0.0, "states_at_fermi_level_with_spin_orbit_per_eV_per_atom": 0.87, "dimensions_of_bonding": 3, "is_polar": false, "nearest_neighbours_Å": {"W–Pd": 2.7, "Pd–Pd": 2.71, "Mn–Pd": 2.72}, "neighbours": {"W": "12 Pd (8 at 2.70 and 4 at 2.77 Å) [cuboctahedron]", "Mn": "12 Pd (8 at 2.72 and 4 at 2.77 Å) [cuboctahedron]", "Pd1, Pd2 and Pd3": "12 Pd at 2.77 to 2.81 Å [cuboctahedron]", "Pd4": "8 Pd at 2.71 Å, 2 W at 2.77 Å and 2 Mn at 2.77 Å [cuboctahedron]", "Pd5": "1 W at 2.70 Å, 10 Pd at 2.71 to 2.81 Å and 1 Mn at 2.72 Å [cuboctahedron]"}, "shortest_distances_of_other_pairs_Å": {"W–Mn": 3.92}, "lowest_mixture_of_other_formulas": [{"formula": "WPd8", "space_group": "I4/mmm", "share_of_atoms": 0.562, "formation_energy_eV_per_atom": -0.107, "structure_is_from": "Alexandria"}, {"formula": "MnPd7", "space_group": "Fm-3m", "share_of_atoms": 0.25, "formation_energy_eV_per_atom": -0.198, "structure_is_from": "OQMD"}, {"formula": "MnPd5", "space_group": "Cmmm", "share_of_atoms": 0.188, "formation_energy_eV_per_atom": -0.261, "structure_is_by_analogy": true}], "energy_above_that_mixture_meV_per_atom": 24}, "run_times": {"relaxation_and_ground_state": ["The learned potential PET-OMat, first guess at the structure, which DFT may not use (16 atoms): 13 s on 4 vCPUs (AMD EPYC).", "r²SCAN single point, 4 runs (16 atoms, spin-polarised): from 29 s (150 k-points, light settings) to 34 s (200 k-points, light settings) on 4 vCPUs (Intel Xeon), summing to 2.1 min.", "r²SCAN single point, 9 runs (spin-polarised): from 14 s (32 atoms, 100 k-points, light settings) to 2.3 min (32 atoms, 128 k-points, light settings) on 16 vCPUs, summing to 9.8 min.", "r²SCAN relaxation (16 atoms, 150 k-points, spin-polarised, 4 steps): 24 s on 16 vCPUs (Intel Xeon).", "r²SCAN single point with band energies (16 atoms, 864 k-points, bands at 100 k-points, spin-polarised): 54 s on 16 vCPUs (Intel Xeon).", "r²SCAN single point with density of states (16 atoms, 72 k-points, 576-point k-mesh for the density of states, spin-polarised): 17 s on 16 vCPUs (Intel Xeon).", "r²SCAN+SOC single point with density of states (16 atoms, 72 k-points, 576-point k-mesh for the density of states): 66 s on 16 vCPUs (Intel Xeon).", "Together these used 3.5 vCPU-hours."]}}